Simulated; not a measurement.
{"material": "Pd on c-BN(110)", "family": "contacts to nitride semiconductors", "design": {"semiconductor": "c-BN", "face": "(110)", "contact": "Pd"}, "name": "Pd on c-BN(110)", "semiconductor": "c-BN", "semiconductor_face": "(110)", "contact": "Pd", "contact_structure": "fcc", "contact_space_group": "Fm-3m", "spin": "none, so any magnetic order is left out", "terminating_element": null, "segregated_element": null, "method": "Periodic cells of alternating semiconductor and contact, each with two interfaces and its own orientation of the contact, which takes the strain. The learned potential PET-MAD chose each cell's endings and arrangement. Our DFT code then relaxed all but the semiconductor's middle in r²SCAN (PAW, 480 eV). A barrier joins r²SCAN's Fermi level to the bulk's HSE06 band edges through the electrostatic potential in that middle, with spin–orbit coupling in the valence edge. It and the interface energy are means of the cell's two interfaces. The interface energy is against the bulk semiconductor and the strained contact, whose strain energy is the learned potential's, at the chemical potentials given, which are in the middle of any range that is left free, and against the pure element for any added atoms. That with no reservoir has each cell at the potentials that favour it least, of those that the two crystals allow. A relaxation has settled once its forces are under 0.12 eV/Å and the next step promises under 0.03 eV, or once they are under 0.35 eV/Å and two steps have gained under 0.03 eV.", "check_against_measurements": {"summary": "This method failed its comparison with measurements on such contacts. Against published electron barriers of 13 contacts on GaN and AlN, it was 1.16 eV off (root mean square), though studies of n-type and p-type layers differ by more than that among themselves. Within one study, the difference between two contacts was 1.00 eV off, which is worse than the 0.42 eV of predicting none. AlGaN₂, BN, most compounds and interface energies are unchecked. That comparison came before the search was made to favour stoichiometric faces, and a rerun of most of its cases was still worse than predicting none. The calculated gaps of GaN and AlN are 3.15 and 5.61 eV, against a measured 3.43 (Liu et al., MRS Proceedings) and 6.02 (Physical Review B 82, 075208, 2010). So these values are this method's, and aren't known to be a real contact's.", "properties": {}}, "notes": ["every interface is clean and at 0 K; the search lets the outer 3 to 4 Å of each crystal mix, which for a reactive metal can take up most or all of the contact, as that may be only 11 Å thick", "the search is short and can miss the lowest arrangement, and the barriers have no image lowering or band bending", "the k-mesh is shifted to leave out the zone's centre, so states at a band's very edge aren't sampled; a negative barrier means that the Fermi level lies in the band, and its size is rough", "VASP supplied the band edges' small steps from the k-mesh to the true extrema, and the spin–orbit shift", "in choosing the cells, any more or less N than a stoichiometric face has was priced at whichever end of the semiconductor's range of chemical potentials favours it least"], "electron_barrier_eV": 3.09, "hole_barrier_eV": 2.69, "hse06_band_gap_eV": 5.78, "interface_energy_J_per_m2": 3.31, "interface_energy_with_no_reservoir_J_per_m2": 3.31, "values_are": "means over the cells", "cells_without_a_result": 0, "barrier_standard_error_eV": 0.16, "barrier_standard_error_is": "from the 0.27 eV by which such a contact's cells usually scatter", "chemical_potentials_against_the_elements_eV": {"B": -1.32, "N": -1.32, "Pd": 0.0}, "cells": [{"contact_face": "(111)", "contact_strains_percent": [6.8, -1.9], "area_angstrom2": 55.4, "formula": "B96N96Pd48", "electron_barrier_eV": 3.04, "hole_barrier_eV": 2.74, "interface_energy_J_per_m2": 3.25, "k_mesh": [6, 4, 1], "largest_force_eV_per_angstrom": 0.266, "relaxation_settled": true, "thickest_mixed_layer_angstrom": 0.0, "contact_atoms": 48, "contact_atoms_over_3.6_angstrom_from_the_semiconductors": 32, "structure_from_the_learned_potential": {"lattice_angstrom": [[5.11, 0.0, 0.0], [0.0, 10.84, 0.0], [-1.231, -5.411, 34.115]], "species": ["Pd", "Pd", "Pd", "Pd", "Pd", "Pd", "Pd", "Pd", "Pd", "Pd", "Pd", "Pd", "Pd", "Pd", "Pd", "Pd", "N", "N", "N", "N", "N", "N", "B", "B", "B", "B", "B", "B", "N", "B", "B", "N", "N", "B", "N", "N", "B", "N", "B", "B", "N", "N", "N", "N", "N", "B", "B", "B", "N", "B", "B", "B", "B", "B", "B", "B", "N", "N", "N", "B", "N", "N", "N", "B", "B", "B", "B", "B", "B", "N", "B", "N", "N", "N", "N", "N", "N", "N", "N", "N", "N", "N", "B", "B", "B", "B", "B", "B", "N", "N", "N", "N", "N", "N", "B", "B", "B", "B", "B", "B", "N", "N", "N", "N", "N", "N", "B", "B", "B", "B", "B", "B", "N", "N", "N", "N", "N", "N", "B", "B", "B", "B", "B", "B", "N", "N", "N", "N", "N", "N", "B", "B", "B", "B", "B", "B", "N", "N", "N", "N", "N", "N", "B", "B", "B", "B", "B", "B", "N", "N", "N", "B", "B", "N", "N", "N", "B", "B", "B", "B", "N", "N", "N", "B", "N", "N", "B", "B", "B", "B", "B", "N", "B", "B", "B", "B", "B", "B", "N", "N", "N", "N", "N", "N", "B", "B", "N", "N", "B", "B", "N", "N", "B", "B", "N", "N", "B", "B", "B", "B", "B", "B", "N", "N", "N", "N", "N", "N", "Pd", "Pd", "Pd", "Pd", "Pd", "Pd", "Pd", "Pd", "Pd", "Pd", "Pd", "Pd", "Pd", "Pd", "Pd", "Pd", "Pd", "Pd", "Pd", "Pd", "Pd", "Pd", "Pd", "Pd", "Pd", "Pd", "Pd", "Pd", "Pd", "Pd", "Pd", "Pd"], "cartesian_positions_angstrom": [[3.673, 10.565, -13.782], [1.095, 6.495, -13.774], [3.659, 2.41, -13.776], [1.11, 3.8, -13.766], [3.651, 5.111, -13.735], [3.681, 7.855, -13.725], [1.116, 9.17, -13.727], [1.105, 1.06, -13.726], [2.774, 6.505, -11.611], [0.255, 2.438, -11.598], [0.23, 10.584, -11.548], [2.885, 9.184, -11.538], [2.79, 3.784, -11.494], [0.295, 5.104, -11.495], [2.884, 1.061, -11.464], [0.338, 7.867, -11.362], [0.005, 6.286, -9.528], [2.548, 2.694, -9.536], [5.105, 9.891, -9.524], [2.561, 6.256, -9.525], [5.099, 2.62, -9.51], [2.536, 9.856, -9.506], [1.256, 9.101, -9.456], [3.802, 1.89, -9.456], [1.27, 5.513, -9.447], [3.822, 9.136, -9.434], [1.283, 1.926, -9.423], [3.843, 5.537, -9.419], [1.281, 0.875, -8.324], [0.002, 3.612, -8.311], [2.552, -0.002, -8.306], [3.824, 0.871, -8.312], [3.84, 4.491, -8.318], [-0.001, 0.001, -8.303], [1.271, 4.492, -8.31], [3.839, 8.1, -8.31], [2.557, 7.229, -8.302], [1.27, 8.095, -8.301], [2.554, 3.622, -8.295], [0.001, 7.226, -8.288], [5.108, 2.702, -7.025], [-0.001, 9.929, -7.018], [2.555, 6.315, -7.017], [2.552, 9.928, -7.016], [2.552, 2.709, -7.016], [3.829, 1.803, -7.005], [1.277, 1.803, -7.004], [1.275, 5.419, -7.0], [-0.005, 6.317, -7.012], [3.83, 9.03, -7.0], [1.278, 9.029, -7.0], [3.833, 5.415, -6.996], [-0.002, -0.006, -5.736], [-0.002, 3.606, -5.736], [2.552, 7.222, -5.732], [2.554, -0.002, -5.736], [1.275, 0.899, -5.746], [3.83, 0.9, -5.746], [3.831, 4.509, -5.742], [2.553, 3.608, -5.73], [1.274, 8.126, -5.74], [1.273, 4.51, -5.747], [3.83, 8.122, -5.745], [-0.0, 7.221, -5.729], [3.829, 1.807, -4.458], [1.277, 9.036, -4.457], [3.833, 5.422, -4.458], [3.831, 9.033, -4.46], [1.279, 1.807, -4.458], [2.551, 6.321, -4.465], [1.274, 5.418, -4.459], [5.108, 2.708, -4.468], [2.554, 9.94, -4.469], [-0.003, 9.937, -4.465], [2.553, 2.711, -4.464], [5.109, 6.325, -4.463], [3.832, 4.517, -3.194], [3.832, 8.13, -3.194], [3.832, 0.903, -3.194], [1.278, 4.517, -3.194], [1.278, 8.13, -3.194], [1.278, 0.903, -3.194], [0.0, 7.227, -3.194], [0.0, 0.0, -3.194], [0.0, 3.613, -3.194], [2.555, 7.227, -3.194], [2.555, 0.0, -3.194], [2.555, 3.613, -3.194], [0.0, 6.323, -1.916], [0.0, 9.936, -1.916], [0.0, 2.71, -1.916], [2.555, 6.323, -1.916], [2.555, 9.936, -1.916], [2.555, 2.71, -1.916], [1.278, 9.033, -1.916], [1.278, 1.807, -1.916], [1.278, 5.42, -1.916], [3.832, 9.033, -1.916], [3.832, 1.807, -1.916], [3.832, 5.42, -1.916], [1.278, 8.13, -0.639], [1.278, 0.903, -0.639], [1.278, 4.517, -0.639], [3.832, 8.13, -0.639], [3.832, 0.903, -0.639], [3.832, 4.517, -0.639], [2.555, 0.0, -0.639], [2.555, 3.613, -0.639], [2.555, 7.227, -0.639], [5.11, 0.0, -0.639], [5.11, 3.613, -0.639], [5.11, 7.227, -0.639], [2.555, 9.936, 0.639], [2.555, 2.71, 0.639], [2.555, 6.323, 0.639], [0.0, 9.936, 0.639], [0.0, 2.71, 0.639], [0.0, 6.323, 0.639], [3.832, 1.807, 0.639], [3.832, 5.42, 0.639], [3.832, 9.033, 0.639], [1.278, 1.807, 0.639], [1.278, 5.42, 0.639], [1.278, 9.033, 0.639], [3.832, 0.903, 1.916], [3.832, 4.517, 1.916], [3.832, 8.13, 1.916], [1.278, 0.903, 1.916], [1.278, 4.517, 1.916], [1.278, 8.13, 1.916], [0.0, 3.613, 1.916], [0.0, 7.227, 1.916], [0.0, 0.0, 1.916], [2.555, 3.613, 1.916], [2.555, 7.227, 1.916], [2.555, 0.0, 1.916], [0.0, 2.71, 3.194], [0.0, 6.323, 3.194], [0.0, 9.936, 3.194], [2.555, 2.71, 3.194], [2.555, 6.323, 3.194], [2.555, 9.936, 3.194], [1.278, 5.42, 3.194], [1.278, 9.033, 3.194], [1.278, 1.807, 3.194], [3.832, 5.42, 3.194], [3.832, 9.033, 3.194], [3.832, 1.807, 3.194], [1.279, 0.903, 4.462], [3.837, 0.905, 4.466], [1.284, 4.519, 4.465], [2.56, 7.226, 4.458], [5.114, -0.0, 4.456], [3.834, 8.129, 4.462], [3.836, 4.52, 4.468], [1.284, 8.128, 4.462], [2.561, 3.616, 4.459], [5.116, 3.618, 4.456], [0.004, 7.232, 4.458], [2.559, 0.003, 4.456], [0.002, 2.708, 5.74], [2.558, 6.319, 5.743], [-0.0, 9.925, 5.736], [3.833, 9.025, 5.73], [2.561, 2.699, 5.738], [2.557, 9.929, 5.738], [3.841, 1.801, 5.735], [1.279, 1.801, 5.728], [1.282, 9.026, 5.731], [1.281, 5.418, 5.733], [3.836, 5.416, 5.737], [0.0, 6.32, 5.741], [2.556, -0.007, 6.994], [5.113, 3.613, 6.999], [2.557, 7.222, 7.006], [2.559, 3.605, 6.999], [0.0, -0.014, 6.997], [5.111, 7.227, 7.002], [1.276, 0.891, 7.01], [3.83, 8.131, 7.015], [1.282, 4.515, 7.015], [3.834, 0.892, 7.014], [1.281, 8.129, 7.024], [3.833, 4.507, 7.016], [1.275, 1.808, 8.287], [3.833, 9.038, 8.302], [5.116, 2.678, 8.297], [2.563, 6.296, 8.315], [1.28, 5.426, 8.307], [3.837, 1.805, 8.302], [2.553, 2.673, 8.307], [5.109, 9.911, 8.309], [3.832, 5.418, 8.309], [1.273, 9.038, 8.313], [2.549, 9.907, 8.31], [5.101, 6.296, 8.322], [2.54, 0.112, 9.414], [5.104, 7.345, 9.422], [2.565, 3.713, 9.43], [0.003, 0.091, 9.447], [2.579, 7.312, 9.46], [0.02, 3.683, 9.455], [3.846, 4.438, 9.508], [1.281, 8.044, 9.512], [3.819, 0.834, 9.526], [1.283, 4.472, 9.526], [1.27, 0.865, 9.526], [3.838, 8.106, 9.539], [0.908, 2.461, 11.364], [3.466, 6.498, 11.472], [3.553, 9.224, 11.485], [0.933, 10.538, 11.501], [3.476, 3.785, 11.543], [1.019, 5.176, 11.548], [0.985, 7.873, 11.597], [3.579, 1.105, 11.606], [2.668, 2.451, 13.723], [0.134, 6.495, 13.725], [0.126, 3.769, 13.729], [2.693, 10.549, 13.731], [0.121, 9.233, 13.764], [2.687, 7.85, 13.776], [0.141, 1.092, 13.776], [2.677, 5.161, 13.786], [1.744, 6.501, 15.975], [4.321, 5.142, 15.946], [1.756, 9.213, 15.954], [4.317, 7.853, 15.952], [1.766, 1.081, 15.945], [4.302, 10.567, 15.969], [1.75, 3.786, 15.96], [4.303, 2.438, 15.959], [0.796, 7.852, 18.163], [3.372, 6.497, 18.142], [0.81, 10.564, 18.146], [3.355, 9.209, 18.158], [0.813, 2.435, 18.158], [3.35, 1.078, 18.169], [0.798, 5.139, 18.172], [3.368, 3.784, 18.159]]}, "structure_relaxed_in_r2scan": {"lattice_angstrom": [[5.11, 0.0, 0.0], [0.0, 10.84, 0.0], [-1.312, -5.389, 34.064]], "species": ["Pd", "Pd", "Pd", "Pd", "Pd", "Pd", "Pd", "Pd", "Pd", "Pd", "Pd", "Pd", "Pd", "Pd", "Pd", "Pd", "N", "N", "N", "N", "N", "N", "B", "B", "B", "B", "B", "B", "N", "B", "B", "N", "N", "B", "N", "N", "B", "N", "B", "B", "N", "N", "N", "N", "N", "B", "B", "B", "N", "B", "B", "B", "B", "B", "B", "B", "N", "N", "N", "B", "N", "N", "N", "B", "B", "B", "B", "B", "B", "N", "B", "N", "N", "N", "N", "N", "N", "N", "N", "N", "N", "N", "B", "B", "B", "B", "B", "B", "N", "N", "N", "N", "N", "N", "B", "B", "B", "B", "B", "B", "N", "N", "N", "N", "N", "N", "B", "B", "B", "B", "B", "B", "N", "N", "N", "N", "N", "N", "B", "B", "B", "B", "B", "B", "N", "N", "N", "N", "N", "N", "B", "B", "B", "B", "B", "B", "N", "N", "N", "N", "N", "N", "B", "B", "B", "B", "B", "B", "N", "N", "N", "B", "B", "N", "N", "N", "B", "B", "B", "B", "N", "N", "N", "B", "N", "N", "B", "B", "B", "B", "B", "N", "B", "B", "B", "B", "B", "B", "N", "N", "N", "N", "N", "N", "B", "B", "N", "N", "B", "B", "N", "N", "B", "B", "N", "N", "B", "B", "B", "B", "B", "B", "N", "N", "N", "N", "N", "N", "Pd", "Pd", "Pd", "Pd", "Pd", "Pd", "Pd", "Pd", "Pd", "Pd", "Pd", "Pd", "Pd", "Pd", "Pd", "Pd", "Pd", "Pd", "Pd", "Pd", "Pd", "Pd", "Pd", "Pd", "Pd", "Pd", "Pd", "Pd", "Pd", "Pd", "Pd", "Pd"], "cartesian_positions_angstrom": [[3.688, 10.553, -13.765], [1.109, 6.473, -13.759], [3.67, 2.382, -13.745], [1.124, 3.788, -13.736], [3.655, 5.073, -13.699], [3.687, 7.835, -13.708], [1.119, 9.14, -13.7], [1.116, 1.035, -13.704], [2.788, 6.5, -11.58], [0.291, 2.417, -11.57], [0.262, 10.581, -11.512], [2.93, 9.163, -11.521], [2.834, 3.779, -11.427], [0.323, 5.088, -11.442], [2.922, 1.044, -11.389], [0.392, 7.87, -11.32], [0.004, 6.303, -9.52], [2.556, 2.706, -9.516], [5.108, 9.907, -9.516], [2.567, 6.257, -9.517], [5.105, 2.638, -9.507], [2.541, 9.859, -9.513], [1.254, 9.085, -9.494], [3.811, 1.875, -9.494], [1.27, 5.505, -9.474], [3.83, 9.13, -9.459], [1.284, 1.924, -9.448], [3.848, 5.52, -9.452], [1.284, 0.886, -8.322], [-0.001, 3.62, -8.322], [2.548, -0.001, -8.326], [3.814, 0.88, -8.311], [3.84, 4.502, -8.313], [-0.004, 0.014, -8.317], [1.272, 4.497, -8.312], [3.832, 8.106, -8.314], [2.553, 7.233, -8.322], [1.272, 8.103, -8.303], [2.556, 3.632, -8.304], [-0.0, 7.235, -8.3], [5.108, 2.701, -7.025], [-0.002, 9.928, -7.022], [2.556, 6.313, -7.027], [2.548, 9.93, -7.022], [2.552, 2.709, -7.016], [3.828, 1.805, -7.017], [1.278, 1.808, -7.015], [1.275, 5.416, -7.014], [-0.004, 6.315, -7.01], [3.826, 9.033, -7.017], [1.277, 9.028, -7.016], [3.834, 5.418, -7.008], [-0.001, -0.007, -5.751], [-0.002, 3.605, -5.748], [2.557, 7.219, -5.753], [2.556, -0.004, -5.749], [1.278, 0.898, -5.747], [3.833, 0.898, -5.746], [3.832, 4.511, -5.74], [2.552, 3.61, -5.745], [1.278, 8.122, -5.741], [1.273, 4.511, -5.742], [3.834, 8.124, -5.746], [-0.0, 7.221, -5.741], [3.826, 1.805, -4.47], [1.276, 9.033, -4.469], [3.832, 5.422, -4.467], [3.829, 9.032, -4.471], [1.278, 1.806, -4.469], [2.553, 6.323, -4.468], [1.277, 5.419, -4.469], [5.106, 2.704, -4.468], [2.553, 9.936, -4.468], [-0.003, 9.935, -4.467], [2.552, 2.712, -4.467], [5.111, 6.321, -4.464], [3.832, 4.517, -3.194], [3.832, 8.13, -3.194], [3.832, 0.903, -3.194], [1.278, 4.517, -3.194], [1.278, 8.13, -3.194], [1.278, 0.903, -3.194], [0.0, 7.227, -3.194], [0.0, 0.0, -3.194], [0.0, 3.613, -3.194], [2.555, 7.227, -3.194], [2.555, 0.0, -3.194], [2.555, 3.613, -3.194], [0.0, 6.323, -1.916], [0.0, 9.936, -1.916], [0.0, 2.71, -1.916], [2.555, 6.323, -1.916], [2.555, 9.936, -1.916], [2.555, 2.71, -1.916], [1.278, 9.033, -1.916], [1.278, 1.807, -1.916], [1.278, 5.42, -1.916], [3.832, 9.033, -1.916], [3.832, 1.807, -1.916], [3.832, 5.42, -1.916], [1.278, 8.13, -0.639], [1.278, 0.903, -0.639], [1.278, 4.517, -0.639], [3.832, 8.13, -0.639], [3.832, 0.903, -0.639], [3.832, 4.517, -0.639], [2.555, 0.0, -0.639], [2.555, 3.613, -0.639], [2.555, 7.227, -0.639], [5.11, 0.0, -0.639], [5.11, 3.613, -0.639], [5.11, 7.227, -0.639], [2.555, 9.936, 0.639], [2.555, 2.71, 0.639], [2.555, 6.323, 0.639], [0.0, 9.936, 0.639], [0.0, 2.71, 0.639], [0.0, 6.323, 0.639], [3.832, 1.807, 0.639], [3.832, 5.42, 0.639], [3.832, 9.033, 0.639], [1.278, 1.807, 0.639], [1.278, 5.42, 0.639], [1.278, 9.033, 0.639], [3.832, 0.903, 1.916], [3.832, 4.517, 1.916], [3.832, 8.13, 1.916], [1.278, 0.903, 1.916], [1.278, 4.517, 1.916], [1.278, 8.13, 1.916], [0.0, 3.613, 1.916], [0.0, 7.227, 1.916], [0.0, 0.0, 1.916], [2.555, 3.613, 1.916], [2.555, 7.227, 1.916], [2.555, 0.0, 1.916], [0.0, 2.71, 3.194], [0.0, 6.323, 3.194], [0.0, 9.936, 3.194], [2.555, 2.71, 3.194], [2.555, 6.323, 3.194], [2.555, 9.936, 3.194], [1.278, 5.42, 3.194], [1.278, 9.033, 3.194], [1.278, 1.807, 3.194], [3.832, 5.42, 3.194], [3.832, 9.033, 3.194], [3.832, 1.807, 3.194], [1.271, 0.899, 4.462], [3.827, 0.903, 4.468], [1.27, 4.515, 4.467], [2.552, 7.226, 4.467], [5.104, -0.0, 4.467], [3.828, 8.128, 4.467], [3.828, 4.515, 4.473], [1.277, 8.127, 4.468], [2.548, 3.614, 4.471], [5.105, 3.61, 4.471], [-0.002, 7.231, 4.465], [2.549, -0.001, 4.469], [-0.001, 2.705, 5.749], [2.557, 6.322, 5.743], [-0.001, 9.93, 5.74], [3.832, 9.03, 5.739], [2.558, 2.706, 5.746], [2.555, 9.931, 5.746], [3.832, 1.8, 5.751], [1.279, 1.803, 5.738], [1.277, 9.027, 5.746], [1.278, 5.419, 5.747], [3.833, 5.42, 5.75], [-0.001, 6.324, 5.743], [2.552, 0.002, 7.011], [5.104, 3.616, 7.02], [2.56, 7.229, 7.015], [2.558, 3.617, 7.016], [0.002, -0.005, 7.012], [5.104, 7.233, 7.012], [1.277, 0.898, 7.01], [3.831, 8.136, 7.011], [1.275, 4.512, 7.019], [3.832, 0.894, 7.021], [1.278, 8.123, 7.025], [3.832, 4.516, 7.022], [1.275, 1.817, 8.3], [3.828, 9.054, 8.302], [5.111, 2.681, 8.298], [2.564, 6.306, 8.31], [1.276, 5.44, 8.313], [3.828, 1.814, 8.318], [2.549, 2.689, 8.309], [5.112, 9.918, 8.309], [3.835, 5.43, 8.325], [1.277, 9.046, 8.321], [2.548, 9.924, 8.311], [5.101, 6.314, 8.321], [2.543, 0.1, 9.45], [5.106, 7.35, 9.446], [2.562, 3.717, 9.451], [0.007, 0.088, 9.47], [2.581, 7.302, 9.491], [0.026, 3.67, 9.486], [3.85, 4.448, 9.509], [1.286, 8.06, 9.503], [3.821, 0.842, 9.517], [1.283, 4.492, 9.509], [1.276, 0.881, 9.517], [3.836, 8.131, 9.517], [0.881, 2.474, 11.315], [3.463, 6.49, 11.392], [3.545, 9.228, 11.418], [0.947, 10.533, 11.444], [3.457, 3.773, 11.519], [1.012, 5.186, 11.503], [0.986, 7.863, 11.567], [3.595, 1.11, 11.576], [2.697, 2.443, 13.704], [0.158, 6.481, 13.7], [0.155, 3.749, 13.698], [2.728, 10.521, 13.695], [0.149, 9.235, 13.731], [2.714, 7.832, 13.744], [0.164, 1.082, 13.756], [2.695, 5.161, 13.762], [1.736, 6.487, 15.958], [4.321, 5.124, 15.913], [1.756, 9.197, 15.928], [4.322, 7.84, 15.914], [1.778, 1.062, 15.905], [4.299, 10.548, 15.95], [1.746, 3.77, 15.933], [4.299, 2.421, 15.94], [0.751, 7.841, 18.147], [3.338, 6.489, 18.104], [0.773, 10.55, 18.112], [3.316, 9.198, 18.134], [0.774, 2.422, 18.122], [3.296, 1.064, 18.157], [0.752, 5.125, 18.15], [3.328, 3.771, 18.129]]}}, {"contact_face": "(100)", "contact_strains_percent": [3.4, -2.5], "area_angstrom2": 46.2, "formula": "B80N80Pd42", "electron_barrier_eV": 3.23, "hole_barrier_eV": 2.55, "interface_energy_J_per_m2": 3.46, "k_mesh": [4, 4, 1], "largest_force_eV_per_angstrom": 0.271, "relaxation_settled": true, "thickest_mixed_layer_angstrom": 0.0, "contact_atoms": 42, "contact_atoms_over_3.6_angstrom_from_the_semiconductors": 30, "structure_from_the_learned_potential": {"lattice_angstrom": [[-5.11, 3.613, 0.0], [-2.555, -7.227, 0.0], [1.275, 3.004, 34.696]], "species": ["Pd", "Pd", "Pd", "Pd", "Pd", "Pd", "Pd", "Pd", "Pd", "Pd", "Pd", "Pd", "N", "N", "N", "N", "B", "B", "N", "B", "B", "B", "N", "B", "B", "N", "N", "B", "B", "N", "N", "B", "N", "N", "B", "N", "B", "N", "N", "B", "B", "B", "B", "B", "B", "N", "B", "N", "N", "B", "N", "N", "B", "B", "B", "B", "B", "N", "N", "N", "N", "N", "N", "N", "N", "N", "N", "B", "B", "B", "B", "B", "N", "N", "N", "N", "N", "B", "B", "B", "B", "B", "N", "N", "N", "N", "N", "B", "B", "B", "B", "B", "N", "N", "N", "N", "N", "B", "B", "B", "B", "B", "N", "N", "N", "N", "N", "B", "B", "B", "B", "B", "N", "N", "N", "N", "N", "B", "B", "B", "B", "B", "N", "N", "N", "B", "B", "B", "N", "N", "B", "B", "N", "N", "B", "N", "N", "N", "B", "B", "B", "B", "B", "B", "N", "B", "B", "B", "N", "N", "N", "N", "B", "N", "B", "N", "N", "B", "N", "B", "N", "B", "B", "B", "B", "N", "N", "B", "B", "N", "N", "N", "Pd", "Pd", "Pd", "Pd", "Pd", "Pd", "Pd", "Pd", "Pd", "Pd", "Pd", "Pd", "Pd", "Pd", "Pd", "Pd", "Pd", "Pd", "Pd", "Pd", "Pd", "Pd", "Pd", "Pd", "Pd", "Pd", "Pd", "Pd", "Pd", "Pd"], "cartesian_positions_angstrom": [[-2.551, -2.45, -13.493], [-5.098, -3.664, -13.464], [-3.867, 0.022, -13.464], [-3.814, -6.064, -13.465], [-6.386, -1.276, -13.43], [-5.148, 2.389, -13.423], [-4.465, -1.905, -11.556], [-2.013, -0.586, -11.556], [-3.073, -4.189, -11.529], [-3.19, 1.778, -11.517], [-5.742, 0.655, -11.331], [-7.041, -3.036, -11.29], [-5.158, -0.947, -9.558], [-2.543, -0.978, -9.539], [-5.084, 2.697, -9.517], [-2.586, -4.585, -9.512], [-6.422, -1.764, -9.5], [-1.241, -1.728, -9.503], [-5.106, -4.591, -9.485], [-3.854, -1.695, -9.473], [-3.83, 1.916, -9.413], [-3.851, -5.291, -9.337], [-3.845, -2.72, -8.323], [-2.56, -0.011, -8.317], [-5.121, -0.005, -8.307], [-1.272, -2.734, -8.31], [-3.845, 0.858, -8.314], [-5.12, -3.594, -8.297], [-2.562, -3.592, -8.309], [-1.282, 0.861, -8.311], [-6.398, -2.732, -8.299], [-7.662, -3.621, -8.289], [-5.119, -0.911, -7.021], [-2.565, -0.91, -7.025], [-1.282, -1.805, -7.007], [-2.565, -4.516, -7.018], [-6.392, -1.808, -7.011], [-5.112, -4.526, -7.013], [-5.109, 2.7, -7.011], [-3.84, -1.804, -7.011], [-3.835, 1.795, -7.004], [-3.837, -5.423, -6.999], [-5.117, -0.007, -5.744], [-2.559, -0.008, -5.742], [-2.554, -3.614, -5.74], [-1.279, -2.716, -5.742], [-2.558, -7.241, -5.736], [-3.839, -2.721, -5.747], [-3.84, 0.889, -5.739], [-5.114, -3.623, -5.74], [-6.394, -2.722, -5.742], [-3.832, -6.334, -5.744], [-1.278, -1.811, -4.461], [-3.83, -1.81, -4.465], [-3.838, 1.803, -4.461], [-6.388, -1.813, -4.46], [-3.836, -5.423, -4.463], [-2.556, -4.522, -4.471], [-2.554, -0.907, -4.467], [-5.115, 2.706, -4.468], [-5.111, -0.909, -4.474], [-5.116, -4.522, -4.468], [-3.832, -2.71, -3.194], [-3.832, 0.903, -3.194], [-1.278, -2.71, -3.194], [-3.832, -6.323, -3.194], [-6.387, -2.71, -3.194], [-2.555, 0.0, -3.194], [-5.11, -3.613, -3.194], [0.0, 0.0, -3.194], [-2.555, -3.613, -3.194], [-5.11, 0.0, -3.194], [-2.555, -0.903, -1.916], [-5.11, -4.517, -1.916], [-5.11, 2.71, -1.916], [-2.555, -4.517, -1.916], [-5.11, -0.903, -1.916], [-3.832, -5.42, -1.916], [-3.832, -1.807, -1.916], [-6.387, -1.807, -1.916], [-1.278, -1.807, -1.916], [-3.832, 1.807, -1.916], [-3.832, -6.323, -0.639], [-3.832, -2.71, -0.639], [-6.387, -2.71, -0.639], [-1.278, -2.71, -0.639], [-3.832, 0.903, -0.639], [-2.555, -3.613, -0.639], [-2.555, 0.0, -0.639], [-5.11, 0.0, -0.639], [-2.555, -7.227, -0.639], [-5.11, -3.613, -0.639], [-2.555, -4.517, 0.639], [-2.555, -0.903, 0.639], [-5.11, -0.903, 0.639], [-5.11, 2.71, 0.639], [-5.11, -4.517, 0.639], [-1.278, -1.807, 0.639], [-3.832, -5.42, 0.639], [-3.832, 1.807, 0.639], [-6.387, -1.807, 0.639], [-3.832, -1.807, 0.639], [-1.278, -2.71, 1.916], [-3.832, -6.323, 1.916], [-3.832, 0.903, 1.916], [-6.387, -2.71, 1.916], [-3.832, -2.71, 1.916], [-2.555, -7.227, 1.916], [-2.555, -3.613, 1.916], [-5.11, -3.613, 1.916], [-5.11, 0.0, 1.916], [-2.555, 0.0, 1.916], [-5.11, 2.71, 3.194], [-2.555, -4.517, 3.194], [-5.11, -4.517, 3.194], [-5.11, -0.903, 3.194], [-2.555, -0.903, 3.194], [-6.387, -1.807, 3.194], [-1.278, -1.807, 3.194], [-3.832, -1.807, 3.194], [-3.832, 1.807, 3.194], [-3.832, -5.42, 3.194], [-3.835, -2.71, 4.468], [-3.834, -6.323, 4.47], [-3.835, 0.902, 4.467], [-2.558, -7.229, 4.464], [-5.111, -3.61, 4.458], [-2.556, 0.002, 4.461], [-6.392, -2.711, 4.472], [-1.275, -2.716, 4.471], [-2.556, -3.613, 4.463], [-5.107, -0.003, 4.462], [-2.554, -0.905, 5.744], [-5.116, 2.701, 5.744], [-3.832, -5.427, 5.738], [-2.561, -4.518, 5.745], [-5.111, -4.523, 5.736], [-5.112, -0.906, 5.744], [-1.282, -1.811, 5.739], [-6.389, -1.802, 5.739], [-3.832, -1.805, 5.738], [-3.836, 1.799, 5.742], [-2.555, -7.233, 7.006], [-5.116, -3.61, 6.995], [-3.829, -6.329, 7.01], [-5.118, 0.006, 7.012], [-2.557, 0.006, 7.01], [-2.564, -3.608, 7.012], [-6.394, -2.708, 7.012], [-3.84, -2.702, 7.017], [-1.291, -2.714, 7.017], [-3.84, 0.898, 7.026], [-3.825, -5.425, 8.296], [-2.565, -4.522, 8.301], [-3.837, -1.773, 8.302], [-5.116, -4.561, 8.306], [-5.121, 2.665, 8.309], [-6.395, -1.777, 8.305], [-2.551, -0.917, 8.314], [-3.84, 1.798, 8.316], [-5.117, -0.904, 8.324], [-1.292, -1.808, 8.313], [-5.125, -3.48, 9.329], [-2.555, -7.118, 9.414], [-5.13, 0.118, 9.478], [-6.384, -2.788, 9.481], [-3.866, -2.762, 9.507], [-2.59, -3.555, 9.505], [-2.518, 0.091, 9.508], [-3.805, -6.327, 9.531], [-3.822, 0.844, 9.544], [-1.322, -2.744, 9.57], [-3.202, -4.84, 11.293], [-1.917, -1.156, 11.329], [-7.032, -3.648, 11.519], [-4.363, -2.396, 11.529], [-5.737, -0.101, 11.562], [-3.289, 1.222, 11.56], [-1.318, 0.578, 13.423], [-2.555, -3.087, 13.432], [-5.093, -4.261, 13.467], [-6.378, -1.863, 13.468], [-5.148, 1.821, 13.468], [-3.828, -0.648, 13.492], [-5.758, -0.034, 15.392], [-4.473, -2.456, 15.413], [-3.2, -4.87, 15.402], [-7.038, -3.65, 15.402], [-3.203, 1.171, 15.409], [-1.93, -1.247, 15.403], [-6.395, -1.849, 17.346], [-5.12, -4.257, 17.356], [-1.286, 0.564, 17.353], [-5.118, 1.764, 17.349], [-3.842, -0.642, 17.349], [-2.561, -3.052, 17.343], [-7.04, -3.659, 19.297], [-3.205, 1.167, 19.307], [-1.918, -1.253, 19.285], [-5.756, -0.053, 19.296], [-4.482, -2.445, 19.296], [-3.202, -4.852, 19.288]]}, "structure_relaxed_in_r2scan": {"lattice_angstrom": [[-5.11, 3.613, 0.0], [-2.555, -7.227, 0.0], [1.258, 2.967, 34.628]], "species": ["Pd", "Pd", "Pd", "Pd", "Pd", "Pd", "Pd", "Pd", "Pd", "Pd", "Pd", "Pd", "N", "N", "N", "N", "B", "B", "N", "B", "B", "B", "N", "B", "B", "N", "N", "B", "B", "N", "N", "B", "N", "N", "B", "N", "B", "N", "N", "B", "B", "B", "B", "B", "B", "N", "B", "N", "N", "B", "N", "N", "B", "B", "B", "B", "B", "N", "N", "N", "N", "N", "N", "N", "N", "N", "N", "B", "B", "B", "B", "B", "N", "N", "N", "N", "N", "B", "B", "B", "B", "B", "N", "N", "N", "N", "N", "B", "B", "B", "B", "B", "N", "N", "N", "N", "N", "B", "B", "B", "B", "B", "N", "N", "N", "N", "N", "B", "B", "B", "B", "B", "N", "N", "N", "N", "N", "B", "B", "B", "B", "B", "N", "N", "N", "B", "B", "B", "N", "N", "B", "B", "N", "N", "B", "N", "N", "N", "B", "B", "B", "B", "B", "B", "N", "B", "B", "B", "N", "N", "N", "N", "B", "N", "B", "N", "N", "B", "N", "B", "N", "B", "B", "B", "B", "N", "N", "B", "B", "N", "N", "N", "Pd", "Pd", "Pd", "Pd", "Pd", "Pd", "Pd", "Pd", "Pd", "Pd", "Pd", "Pd", "Pd", "Pd", "Pd", "Pd", "Pd", "Pd", "Pd", "Pd", "Pd", "Pd", "Pd", "Pd", "Pd", "Pd", "Pd", "Pd", "Pd", "Pd"], "cartesian_positions_angstrom": [[-2.515, -2.422, -13.492], [-5.052, -3.638, -13.475], [-3.82, 0.045, -13.464], [-3.781, -6.045, -13.473], [-6.366, -1.253, -13.422], [-5.106, 2.407, -13.417], [-4.43, -1.868, -11.543], [-1.949, -0.557, -11.536], [-3.048, -4.145, -11.517], [-3.155, 1.788, -11.495], [-5.718, 0.663, -11.325], [-6.992, -3.005, -11.284], [-5.13, -0.928, -9.576], [-2.52, -0.951, -9.541], [-5.067, 2.733, -9.513], [-2.571, -4.561, -9.512], [-6.402, -1.752, -9.511], [-1.217, -1.719, -9.526], [-5.087, -4.568, -9.501], [-3.823, -1.689, -9.496], [-3.818, 1.93, -9.442], [-3.835, -5.286, -9.355], [-3.823, -2.702, -8.328], [-2.542, 0.01, -8.327], [-5.107, 0.013, -8.331], [-1.257, -2.712, -8.318], [-3.828, 0.885, -8.324], [-5.1, -3.577, -8.319], [-2.542, -3.575, -8.319], [-1.266, 0.888, -8.3], [-6.376, -2.715, -8.294], [-7.646, -3.598, -8.292], [-5.102, -0.901, -7.029], [-2.546, -0.901, -7.024], [-1.267, -1.799, -7.021], [-2.546, -4.51, -7.022], [-6.376, -1.798, -7.017], [-5.1, -4.512, -7.018], [-5.101, 2.714, -7.007], [-3.824, -1.796, -7.022], [-3.826, 1.812, -7.015], [-3.824, -5.406, -6.998], [-5.103, 0.002, -5.752], [-2.544, 0.004, -5.749], [-2.55, -3.61, -5.75], [-1.272, -2.708, -5.746], [-2.545, -7.226, -5.74], [-3.828, -2.706, -5.747], [-3.822, 0.903, -5.748], [-5.106, -3.609, -5.749], [-6.382, -2.706, -5.741], [-3.821, -6.321, -5.743], [-1.272, -1.806, -4.469], [-3.83, -1.805, -4.469], [-3.83, 1.807, -4.468], [-6.384, -1.803, -4.468], [-3.831, -5.42, -4.466], [-2.555, -4.516, -4.47], [-2.551, -0.904, -4.473], [-5.106, 2.712, -4.467], [-5.106, -0.902, -4.472], [-5.107, -4.515, -4.471], [-3.832, -2.71, -3.194], [-3.832, 0.903, -3.194], [-1.278, -2.71, -3.194], [-3.832, -6.323, -3.194], [-6.387, -2.71, -3.194], [-2.555, 0.0, -3.194], [-5.11, -3.613, -3.194], [0.0, 0.0, -3.194], [-2.555, -3.613, -3.194], [-5.11, 0.0, -3.194], [-2.555, -0.903, -1.916], [-5.11, -4.517, -1.916], [-5.11, 2.71, -1.916], [-2.555, -4.517, -1.916], [-5.11, -0.903, -1.916], [-3.832, -5.42, -1.916], [-3.832, -1.807, -1.916], [-6.387, -1.807, -1.916], [-1.278, -1.807, -1.916], [-3.832, 1.807, -1.916], [-3.832, -6.323, -0.639], [-3.832, -2.71, -0.639], [-6.387, -2.71, -0.639], [-1.278, -2.71, -0.639], [-3.832, 0.903, -0.639], [-2.555, -3.613, -0.639], [-2.555, 0.0, -0.639], [-5.11, 0.0, -0.639], [-2.555, -7.227, -0.639], [-5.11, -3.613, -0.639], [-2.555, -4.517, 0.639], [-2.555, -0.903, 0.639], [-5.11, -0.903, 0.639], [-5.11, 2.71, 0.639], [-5.11, -4.517, 0.639], [-1.278, -1.807, 0.639], [-3.832, -5.42, 0.639], [-3.832, 1.807, 0.639], [-6.387, -1.807, 0.639], [-3.832, -1.807, 0.639], [-1.278, -2.71, 1.916], [-3.832, -6.323, 1.916], [-3.832, 0.903, 1.916], [-6.387, -2.71, 1.916], [-3.832, -2.71, 1.916], [-2.555, -7.227, 1.916], [-2.555, -3.613, 1.916], [-5.11, -3.613, 1.916], [-5.11, 0.0, 1.916], [-2.555, 0.0, 1.916], [-5.11, 2.71, 3.194], [-2.555, -4.517, 3.194], [-5.11, -4.517, 3.194], [-5.11, -0.903, 3.194], [-2.555, -0.903, 3.194], [-6.387, -1.807, 3.194], [-1.278, -1.807, 3.194], [-3.832, -1.807, 3.194], [-3.832, 1.807, 3.194], [-3.832, -5.42, 3.194], [-3.835, -2.71, 4.471], [-3.829, -6.321, 4.467], [-3.828, 0.902, 4.474], [-2.553, -7.226, 4.47], [-5.111, -3.612, 4.465], [-2.549, -0.0, 4.47], [-6.386, -2.707, 4.471], [-1.276, -2.711, 4.469], [-2.555, -3.611, 4.468], [-5.108, 0.002, 4.469], [-2.555, -0.905, 5.748], [-5.104, 2.704, 5.746], [-3.827, -5.42, 5.742], [-2.554, -4.512, 5.742], [-5.103, -4.514, 5.741], [-5.109, -0.899, 5.748], [-1.276, -1.808, 5.75], [-6.387, -1.803, 5.751], [-3.833, -1.805, 5.75], [-3.824, 1.808, 5.75], [-2.555, -7.228, 7.015], [-5.109, -3.603, 6.999], [-3.828, -6.324, 7.007], [-5.106, 0.006, 7.026], [-2.548, 0.002, 7.022], [-2.547, -3.608, 7.02], [-6.385, -2.71, 7.018], [-3.829, -2.708, 7.02], [-1.273, -2.711, 7.026], [-3.827, 0.901, 7.022], [-3.821, -5.412, 8.293], [-2.551, -4.53, 8.292], [-3.823, -1.774, 8.321], [-5.106, -4.539, 8.297], [-5.111, 2.684, 8.322], [-6.385, -1.779, 8.32], [-2.538, -0.912, 8.316], [-3.826, 1.808, 8.329], [-5.106, -0.905, 8.328], [-1.28, -1.803, 8.33], [-5.119, -3.487, 9.354], [-2.548, -7.115, 9.444], [-5.111, 0.108, 9.496], [-6.374, -2.773, 9.5], [-3.854, -2.76, 9.51], [-2.58, -3.571, 9.513], [-2.504, 0.077, 9.532], [-3.796, -6.31, 9.513], [-3.809, 0.848, 9.541], [-1.308, -2.745, 9.578], [-3.182, -4.862, 11.276], [-1.914, -1.192, 11.318], [-7.019, -3.689, 11.498], [-4.372, -2.416, 11.522], [-5.732, -0.117, 11.538], [-3.246, 1.189, 11.546], [-1.3, 0.551, 13.426], [-2.561, -3.117, 13.419], [-5.084, -4.287, 13.479], [-6.348, -1.879, 13.468], [-5.125, 1.792, 13.463], [-3.802, -0.67, 13.49], [-5.743, -0.055, 15.372], [-4.453, -2.481, 15.408], [-3.184, -4.895, 15.397], [-7.02, -3.666, 15.384], [-3.193, 1.146, 15.41], [-1.91, -1.274, 15.4], [-6.379, -1.872, 17.307], [-5.106, -4.279, 17.322], [-1.269, 0.543, 17.326], [-5.104, 1.743, 17.308], [-3.824, -0.667, 17.314], [-2.543, -3.08, 17.314], [-7.023, -3.68, 19.246], [-3.192, 1.153, 19.242], [-1.891, -1.274, 19.221], [-5.738, -0.076, 19.24], [-4.464, -2.461, 19.23], [-3.182, -4.869, 19.23]]}}, {"contact_face": "(111)", "contact_strains_percent": [6.8, 4.6], "area_angstrom2": 36.9, "formula": "B64N64Pd35", "electron_barrier_eV": 3.0, "hole_barrier_eV": 2.78, "interface_energy_J_per_m2": 3.23, "k_mesh": [6, 4, 1], "largest_force_eV_per_angstrom": 0.318, "relaxation_settled": true, "thickest_mixed_layer_angstrom": 0.0, "contact_atoms": 35, "contact_atoms_over_3.6_angstrom_from_the_semiconductors": 25, "structure_from_the_learned_potential": {"lattice_angstrom": [[-5.11, 0.0, 0.0], [-2.555, -7.227, 0.0], [-0.898, -1.807, 35.888]], "species": ["Pd", "Pd", "Pd", "Pd", "Pd", "Pd", "Pd", "Pd", "Pd", "Pd", "N", "N", "N", "N", "B", "B", "B", "B", "N", "B", "N", "N", "B", "B", "N", "B", "N", "N", "N", "N", "B", "B", "B", "B", "B", "B", "B", "B", "N", "N", "N", "N", "B", "B", "B", "N", "B", "N", "N", "N", "N", "N", "N", "N", "B", "B", "B", "B", "N", "N", "N", "N", "B", "B", "B", "B", "N", "N", "N", "N", "B", "B", "B", "B", "N", "N", "N", "N", "B", "B", "B", "B", "N", "N", "N", "N", "B", "B", "B", "B", "N", "N", "N", "N", "B", "B", "B", "B", "N", "N", "B", "B", "N", "B", "N", "B", "N", "N", "B", "N", "N", "B", "B", "B", "B", "B", "B", "B", "N", "N", "N", "N", "B", "N", "B", "N", "B", "B", "N", "N", "B", "B", "B", "B", "N", "N", "N", "N", "Pd", "Pd", "Pd", "Pd", "Pd", "Pd", "Pd", "Pd", "Pd", "Pd", "Pd", "Pd", "Pd", "Pd", "Pd", "Pd", "Pd", "Pd", "Pd", "Pd", "Pd", "Pd", "Pd", "Pd", "Pd"], "cartesian_positions_angstrom": [[-1.005, -0.094, -13.682], [-3.536, -4.458, -13.681], [-6.112, -5.937, -13.67], [-1.035, -2.987, -13.669], [-3.56, -1.618, -13.625], [-5.307, -4.436, -11.611], [-5.426, -1.628, -11.526], [-2.75, -0.058, -11.513], [-2.826, -5.948, -11.449], [-2.864, -3.002, -11.344], [-2.568, -4.552, -9.537], [-2.56, -0.938, -9.53], [-5.114, -4.596, -9.525], [-5.098, -0.985, -9.505], [-3.818, -1.729, -9.455], [-3.826, -5.334, -9.45], [-1.277, -1.695, -9.436], [-6.404, -5.296, -9.417], [-6.4, -6.349, -8.323], [-5.116, -7.226, -8.3], [-1.285, -2.74, -8.317], [-3.835, -6.352, -8.314], [-5.115, -3.615, -8.308], [-2.56, -7.228, -8.314], [-3.833, -2.743, -8.306], [-2.56, -3.613, -8.285], [-2.563, -0.909, -7.017], [-5.116, -4.526, -7.022], [-5.115, -0.909, -7.021], [-2.559, -4.526, -7.01], [-1.282, -1.81, -7.006], [-3.836, -5.425, -7.003], [-6.393, -5.426, -7.001], [-3.838, -1.81, -7.002], [-2.557, -3.615, -5.735], [-2.559, -7.23, -5.741], [-5.112, -7.233, -5.738], [-5.113, -3.618, -5.74], [-6.39, -6.334, -5.746], [-1.28, -2.716, -5.744], [-3.836, -2.718, -5.743], [-3.837, -6.328, -5.742], [-3.835, -1.811, -4.464], [-6.388, -5.425, -4.466], [-3.834, -5.422, -4.46], [-2.557, -0.91, -4.468], [-1.278, -1.811, -4.462], [-5.113, -4.522, -4.47], [-5.113, -0.907, -4.472], [-2.556, -4.521, -4.47], [-6.387, -6.323, -3.194], [-3.832, -6.323, -3.194], [-3.832, -2.71, -3.194], [-1.278, -2.71, -3.194], [-5.11, -3.613, -3.194], [-2.555, -3.613, -3.194], [-2.555, 0.0, -3.194], [0.0, 0.0, -3.194], [-5.11, -4.517, -1.916], [-2.555, -4.517, -1.916], [-2.555, -0.903, -1.916], [-5.11, -0.903, -1.916], [-3.832, -1.807, -1.916], [-1.278, -1.807, -1.916], [-3.832, -5.42, -1.916], [-6.387, -5.42, -1.916], [-3.832, -2.71, -0.639], [-1.278, -2.71, -0.639], [-3.832, -6.323, -0.639], [-6.387, -6.323, -0.639], [-2.555, 0.0, -0.639], [0.0, 0.0, -0.639], [-2.555, -3.613, -0.639], [-5.11, -3.613, -0.639], [-2.555, -0.903, 0.639], [-5.11, -0.903, 0.639], [-2.555, -4.517, 0.639], [-5.11, -4.517, 0.639], [-3.832, -5.42, 0.639], [-6.387, -5.42, 0.639], [-1.278, -1.807, 0.639], [-3.832, -1.807, 0.639], [-3.832, -6.323, 1.916], [-6.387, -6.323, 1.916], [-1.278, -2.71, 1.916], [-3.832, -2.71, 1.916], [-2.555, -3.613, 1.916], [-5.11, -3.613, 1.916], [0.0, 0.0, 1.916], [-2.555, 0.0, 1.916], [-2.555, -4.517, 3.194], [-5.11, -4.517, 3.194], [-5.11, -0.903, 3.194], [-2.555, -0.903, 3.194], [-1.278, -1.807, 3.194], [-3.832, -1.807, 3.194], [-6.387, -5.42, 3.194], [-3.832, -5.42, 3.194], [-3.834, -6.328, 4.468], [-3.829, -2.714, 4.468], [-5.108, -7.232, 4.464], [-2.551, -3.614, 4.463], [-1.276, -2.714, 4.465], [-2.552, -7.229, 4.469], [-6.384, -6.327, 4.469], [-5.107, -3.612, 4.463], [-2.553, -4.523, 5.742], [-2.555, -0.915, 5.745], [-3.829, -5.426, 5.737], [-5.105, -4.518, 5.746], [-5.109, -0.914, 5.749], [-6.382, -5.426, 5.743], [-1.275, -1.818, 5.739], [-3.832, -1.818, 5.741], [-2.554, -3.618, 7.005], [-5.113, -7.229, 6.999], [-5.112, -3.613, 7.008], [-2.56, -7.23, 7.006], [-1.281, -2.72, 7.02], [-3.84, -6.333, 7.012], [-3.831, -2.719, 7.019], [-6.391, -6.334, 7.023], [-3.835, -5.427, 8.29], [-2.566, -4.559, 8.3], [-3.831, -1.806, 8.303], [-5.116, -0.934, 8.314], [-6.391, -5.425, 8.312], [-1.278, -1.811, 8.312], [-5.109, -4.553, 8.31], [-2.547, -0.93, 8.313], [-5.093, -7.108, 9.414], [-5.123, -3.509, 9.433], [-2.568, -7.139, 9.452], [-2.582, -3.542, 9.451], [-1.3, -2.792, 9.505], [-6.384, -6.406, 9.53], [-3.827, -6.353, 9.547], [-3.842, -2.748, 9.532], [-3.53, -4.799, 11.339], [-1.009, -0.524, 11.449], [-3.641, -1.859, 11.514], [-6.087, -3.419, 11.528], [-6.198, -6.231, 11.612], [-2.836, -3.417, 13.627], [-2.836, -0.508, 13.67], [-5.362, -4.787, 13.671], [-2.86, -6.257, 13.679], [-5.388, -1.896, 13.684], [-4.527, -0.47, 15.821], [-4.533, -6.266, 15.807], [-1.972, -4.816, 15.803], [-4.517, -3.36, 15.807], [-1.978, -1.946, 15.798], [-3.648, -1.922, 17.945], [-1.093, -0.494, 17.944], [-6.202, -6.254, 17.945], [-3.648, -4.818, 17.946], [-6.204, -3.378, 17.945], [-2.779, -3.363, 20.084], [-5.318, -1.95, 20.092], [-2.767, -0.474, 20.069], [-2.761, -6.27, 20.081], [-5.324, -4.819, 20.088]]}, "structure_relaxed_in_r2scan": {"lattice_angstrom": [[-5.11, 0.0, 0.0], [-2.555, -7.227, 0.0], [-0.81, -1.824, 35.836]], "species": ["Pd", "Pd", "Pd", "Pd", "Pd", "Pd", "Pd", "Pd", "Pd", "Pd", "N", "N", "N", "N", "B", "B", "B", "B", "N", "B", "N", "N", "B", "B", "N", "B", "N", "N", "N", "N", "B", "B", "B", "B", "B", "B", "B", "B", "N", "N", "N", "N", "B", "B", "B", "N", "B", "N", "N", "N", "N", "N", "N", "N", "B", "B", "B", "B", "N", "N", "N", "N", "B", "B", "B", "B", "N", "N", "N", "N", "B", "B", "B", "B", "N", "N", "N", "N", "B", "B", "B", "B", "N", "N", "N", "N", "B", "B", "B", "B", "N", "N", "N", "N", "B", "B", "B", "B", "N", "N", "B", "B", "N", "B", "N", "B", "N", "N", "B", "N", "N", "B", "B", "B", "B", "B", "B", "B", "N", "N", "N", "N", "B", "N", "B", "N", "B", "B", "N", "N", "B", "B", "B", "B", "N", "N", "N", "N", "Pd", "Pd", "Pd", "Pd", "Pd", "Pd", "Pd", "Pd", "Pd", "Pd", "Pd", "Pd", "Pd", "Pd", "Pd", "Pd", "Pd", "Pd", "Pd", "Pd", "Pd", "Pd", "Pd", "Pd", "Pd"], "cartesian_positions_angstrom": [[-1.039, -0.093, -13.658], [-3.547, -4.45, -13.663], [-6.137, -5.936, -13.644], [-1.059, -2.99, -13.664], [-3.576, -1.596, -13.599], [-5.332, -4.408, -11.58], [-5.471, -1.638, -11.509], [-2.815, -0.019, -11.455], [-2.88, -5.958, -11.39], [-2.929, -2.973, -11.303], [-2.561, -4.533, -9.535], [-2.555, -0.922, -9.524], [-5.114, -4.577, -9.518], [-5.094, -0.963, -9.51], [-3.815, -1.738, -9.487], [-3.824, -5.336, -9.473], [-1.273, -1.692, -9.46], [-6.4, -5.299, -9.437], [-6.398, -6.33, -8.321], [-5.116, -7.207, -8.315], [-1.287, -2.722, -8.317], [-3.832, -6.338, -8.31], [-5.112, -3.592, -8.322], [-2.556, -7.214, -8.325], [-3.827, -2.725, -8.3], [-2.559, -3.601, -8.302], [-2.556, -0.895, -7.019], [-5.115, -4.511, -7.02], [-5.116, -0.898, -7.018], [-2.556, -4.519, -7.01], [-1.28, -1.798, -7.017], [-3.837, -5.413, -7.018], [-6.389, -5.414, -7.013], [-3.837, -1.794, -7.015], [-2.557, -3.609, -5.744], [-2.556, -7.225, -5.743], [-5.113, -7.219, -5.746], [-5.112, -3.607, -5.745], [-6.392, -6.317, -5.743], [-1.28, -2.707, -5.747], [-3.834, -2.707, -5.747], [-3.832, -6.319, -5.749], [-3.832, -1.806, -4.468], [-6.389, -5.415, -4.464], [-3.832, -5.419, -4.468], [-2.557, -0.9, -4.472], [-1.28, -1.804, -4.468], [-5.11, -4.516, -4.472], [-5.111, -0.906, -4.468], [-2.557, -4.514, -4.471], [-6.387, -6.323, -3.194], [-3.832, -6.323, -3.194], [-3.832, -2.71, -3.194], [-1.278, -2.71, -3.194], [-5.11, -3.613, -3.194], [-2.555, -3.613, -3.194], [-2.555, 0.0, -3.194], [0.0, 0.0, -3.194], [-5.11, -4.517, -1.916], [-2.555, -4.517, -1.916], [-2.555, -0.903, -1.916], [-5.11, -0.903, -1.916], [-3.832, -1.807, -1.916], [-1.278, -1.807, -1.916], [-3.832, -5.42, -1.916], [-6.387, -5.42, -1.916], [-3.832, -2.71, -0.639], [-1.278, -2.71, -0.639], [-3.832, -6.323, -0.639], [-6.387, -6.323, -0.639], [-2.555, 0.0, -0.639], [0.0, 0.0, -0.639], [-2.555, -3.613, -0.639], [-5.11, -3.613, -0.639], [-2.555, -0.903, 0.639], [-5.11, -0.903, 0.639], [-2.555, -4.517, 0.639], [-5.11, -4.517, 0.639], [-3.832, -5.42, 0.639], [-6.387, -5.42, 0.639], [-1.278, -1.807, 0.639], [-3.832, -1.807, 0.639], [-3.832, -6.323, 1.916], [-6.387, -6.323, 1.916], [-1.278, -2.71, 1.916], [-3.832, -2.71, 1.916], [-2.555, -3.613, 1.916], [-5.11, -3.613, 1.916], [0.0, 0.0, 1.916], [-2.555, 0.0, 1.916], [-2.555, -4.517, 3.194], [-5.11, -4.517, 3.194], [-5.11, -0.903, 3.194], [-2.555, -0.903, 3.194], [-1.278, -1.807, 3.194], [-3.832, -1.807, 3.194], [-6.387, -5.42, 3.194], [-3.832, -5.42, 3.194], [-3.827, -6.319, 4.471], [-3.828, -2.712, 4.467], [-5.105, -7.221, 4.464], [-2.551, -3.615, 4.47], [-1.277, -2.708, 4.471], [-2.556, -7.231, 4.473], [-6.389, -6.328, 4.466], [-5.109, -3.61, 4.468], [-2.547, -4.515, 5.75], [-2.553, -0.9, 5.741], [-3.828, -5.414, 5.745], [-5.108, -4.515, 5.746], [-5.108, -0.904, 5.755], [-6.384, -5.421, 5.741], [-1.277, -1.805, 5.749], [-3.829, -1.805, 5.741], [-2.555, -3.607, 7.021], [-5.107, -7.222, 7.01], [-5.104, -3.612, 7.02], [-2.556, -7.222, 7.023], [-1.272, -2.716, 7.016], [-3.833, -6.322, 7.013], [-3.832, -2.703, 7.014], [-6.385, -6.322, 7.016], [-3.83, -5.41, 8.307], [-2.557, -4.541, 8.303], [-3.826, -1.794, 8.315], [-5.112, -0.928, 8.311], [-6.39, -5.414, 8.325], [-1.276, -1.806, 8.326], [-5.108, -4.541, 8.317], [-2.542, -0.92, 8.312], [-5.1, -7.119, 9.435], [-5.113, -3.511, 9.46], [-2.567, -7.152, 9.475], [-2.581, -3.553, 9.488], [-1.294, -2.786, 9.512], [-6.384, -6.396, 9.522], [-3.831, -6.349, 9.536], [-3.836, -2.732, 9.525], [-3.458, -4.763, 11.301], [-0.953, -0.516, 11.404], [-3.583, -1.807, 11.455], [-6.023, -3.409, 11.518], [-6.165, -6.181, 11.581], [-2.818, -3.388, 13.598], [-2.818, -0.496, 13.648], [-5.334, -4.775, 13.664], [-2.846, -6.238, 13.669], [-5.352, -1.881, 13.672], [-4.498, -0.465, 15.806], [-4.517, -6.269, 15.799], [-1.942, -4.806, 15.784], [-4.486, -3.361, 15.797], [-1.96, -1.944, 15.782], [-3.609, -1.916, 17.921], [-1.052, -0.503, 17.92], [-6.158, -6.253, 17.92], [-3.604, -4.814, 17.918], [-6.156, -3.386, 17.921], [-2.72, -3.371, 20.044], [-5.258, -1.952, 20.057], [-2.712, -0.48, 20.038], [-2.691, -6.279, 20.038], [-5.261, -4.82, 20.057]]}}], "run_times": ["structure search with the learned potential PET-MAD, 4 runs (158 to 240 atoms): 1,249 to 1,771 s each on 16 vCPUs (AMD EPYC).", "r²SCAN relaxation in our DFT code, 3 runs (163 to 240 atoms): 254 to 571 s each on 16 vCPUs (AMD EPYC).", "r²SCAN single point in our DFT code (240 atoms): 1,593 s on 16 vCPUs (AMD EPYC).", "r²SCAN single point in our DFT code, 2 runs (163 to 202 atoms): 131 to 140 s each on 16 vCPUs (AMD EPYC)."]}